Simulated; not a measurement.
{"formula": "Ni7P4", "space_group": "P-6m2", "property": "magnetic moments under pressure", "method": {"name": "r²SCAN, from cells of slightly less and more volume with the shape and atoms relaxed, at 0 K", "program": "dft", "known_error": "In our tests of r²SCAN on three strongly magnetic metals, the net moment's fall with pressure was within 12% of the measured one in two of them, but three times too small in YFe₂, and in 29 crystals whose d ln m/d ln V was 1 or more, another meta-GGA found no magnetic order in half, and typically differed by a factor of two in the rest."}, "caution": "Some of these results are doubtful; see the notes after them.", "values": {"log_moment_slope_with_log_volume": 5.48, "hydrostatic_bulk_modulus_GPa": 194}, "structure": {"cell": {"a": 6.678, "c": 3.231}, "sites": [["Ni", "1a", 0, 0, 0], ["Ni", "3j", 0.5363, 0.4637, 0], ["Ni", "3k", 0.1961, 0.8039, 0.5], ["P", "1c", "1/3", "2/3", 0], ["P", "3k", 0.8267, 0.1733, 0.5]], "relaxed_in": "r²SCAN", "starting_structure": "a calculated one from the Alexandria database"}, "ground_state": {"method": "r²SCAN", "program": "dft", "energy_above_hull_meV_per_atom": 95, "magnetic_order": "antiferromagnetic"}, "notes_on_the_results": {"notes": ["With 2% less and more volume (steps of 0.02 in ln V), and the shape and atoms relaxed, in the same magnetic order, the pressure changes by +4.05 and −3.69 GPa, which is a bulk modulus of 194 GPa. Each 1% of volume changes a by 0.25% and c by 0.50%.", "The integral of the spin density's size, which is 0.07 μB per atom, changes by −11.96% when squeezed and by +9.96% when stretched, so d ln m/d ln V is 5.48.", "A small strain leads to a lower energy, so the structure may be unstable, and these results are for it with its symmetry kept.", "The remaining notes are on the crystal's structure and ground state.", "Only some starts reach its moments, and DFT often gives such a metal moments that the real one lacks, so this one's may not be real."]}, "run_times": {"this_property": ["r²SCAN relaxation in a fixed cell, 8 runs (22 atoms, 330 k-points, spin-polarised): from 52 s (2 steps) to 2.9 min (5 steps) on 16 vCPUs, summing to 11 min."]}}